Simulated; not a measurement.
{"formula": "RhNpO4", "space_group": "I4_1md", "property": "Bader charges", "method": {"name": "r²SCAN+U (U = 1 eV on Np), with Bader's analysis of the density", "program": "our DFT code", "known_error": "In our tests on over 100 crystals, our DFT code's and VASP's mean charges of an element differed by 0.01 e in the median, and by about 0.3 e at most, in perchlorates, where our DFT code's match a calculation with all the electrons."}, "notes": ["Sites are numbered by element in the order of the structure's list, and are given only where an element's atoms differ by 0.05 e or more.", "A Bader charge is not an oxidation state: in a salt it's usually smaller, and in an alloy it also counts how the atoms share the space.", "Our own script averages the atoms' charges, and gives any maximum of the density on a bond between two like atoms of a non-metal or metalloid to those atoms.", "The values leave out spin–orbit coupling.", "The remaining notes are on the crystal's structure and ground state.", "The ground state's moments on neptunium are the spins alone, without the orbital moments that spin–orbit coupling brings. The real moments on neptunium, and their order, may be quite different, or they may vanish.", "r²SCAN+U can choose the wrong magnetic order, or give one to a crystal that really has none."], "structure": {"cell": {"a": 6.996, "c": 6.269}, "sites": [["Rh", "4a", 0, 0, 0], ["Np", "4a", 0, 0, 0.4939], ["O", "8b", 0, 0.1876, 0.7578], ["O", "8b", 0, 0.2027, 0.2464]], "relaxed_in": "r²SCAN+U (U = 1 eV on Np)", "starting_structure": "a calculated one from the Alexandria database"}, "values": {"mean_charges_e": {"Rh": 1.45, "Np": 2.7, "O": -1.04}, "charges_of_unlike_sites_e": {"O1": -1.07, "O2": -1.0}, "mean_basin_volumes_Å3": {"Rh": 12.2, "Np": 14.9, "O": 12.4}}, "ground_state": {"method": "r²SCAN+U", "program": "our DFT code", "energy_above_hull_meV_per_atom": 117, "magnetic_order": "ferromagnetic"}, "run_times": {"this_property": ["Our DFT code, r²SCAN+U single point with Bader charges (12 atoms, 256 k-points, spin-polarised): 2.5 min on 4 vCPUs (Intel Xeon)."]}}